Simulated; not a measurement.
{"formula": "Ba2TbRuO6", "space_group": "Fm-3m", "property": "effective masses", "method": {"name": "r²SCAN without spin–orbit coupling or phonons, as the bare bands' conductivity masses, averaged over each edge's carriers at 300 K", "program": "Our DFT code and BoltzTraP2 26.3.1", "known_error": "We have no test on magnets, whose masses depend strongly on the functional."}, "notes": ["The distance to the next band is the least at one k-point, among the states within 0.1 eV of the edge.", "The masses are averaged over magnetic domains.", "Real 4f levels, which are left out, can lie within the gap, and then take the place of a band edge.", "The moments are held in their order, which a real crystal may have lost at 300 K. Another order, even of nearly the same energy, can halve or double a heavy mass.", "The remaining notes are on the crystal's structure and ground state.", "Tb is calculated as trivalent, with its 4f electrons held in the core, so their moment and levels are left out. Its PAW file is pslibrary's, regenerated with an added f projector that was set by agreement with VASP.", "Tb's filled 4f level can really lie above the anions' bands, and narrow the gap greatly.", "r²SCAN can choose the wrong magnetic order, or give one to a crystal that really has none."], "caution": "Some of these results are doubtful; see the notes after them.", "structure": {"cell": {"a": 8.376}, "sites": [["Ba", "8c", 0.25, 0.25, 0.25], ["Tb", "4a", 0, 0, 0], ["Ru", "4b", 0.5, 0.5, 0.5], ["O", "24e", 0.2665, 0, 0]], "relaxed_in": "r²SCAN", "starting_structure": "a calculated one from the Alexandria database"}, "values": {"electron_mass_mₑ": 0.85, "electron_density_of_states_mass_mₑ": 1.5, "effective_density_of_conduction_states_at_300_K_per_cm3": 4.6e+19, "distance_to_the_next_conduction_band_of_its_spin_eV": 0.51, "hole_mass_mₑ": 2.7, "hole_density_of_states_mass_mₑ": 3.4, "effective_density_of_valence_states_at_300_K_per_cm3": 1.6e+20, "distance_to_the_next_valence_band_of_its_spin_eV": 0.27}, "ground_state": {"method": "r²SCAN", "program": "our DFT code", "energy_above_hull_meV_per_atom": 0, "magnetic_order_without_4f_moments": "antiferromagnetic"}, "notes_on_the_results": {"notes": ["The gap of these bands, 0.94 eV, is well under HSE06's, 2.21, so their edges may be other states than the real ones, or have other shapes.", "The magnetic cell is twice as large as the crystal's primitive cell. That folds the bands, so the next band can be the same one, brought from another wavevector.", "The remaining notes are on the crystal's structure and ground state.", "Without a U, the gap in r²SCAN of a compound with moments on an open d shell can be several times too narrow.", "The ground state leaves out spin–orbit coupling, which is strong on Ru, and can change or remove the moments, and with them the order and any gap."]}, "run_times": {"this_property": ["Our DFT code, r²SCAN single point with band energies, 5 runs (20 atoms, 150 k-points, spin-polarised): from 20 s (bands at 30 k-points) to 68 s (bands at 320 k-points) on 16 vCPUs (Intel Xeon), summing to 3.8 min.", "BoltzTraP2, band interpolation and Boltzmann transport (20 atoms, 8 bands, 317 irreducible k-points): 6 s on 4 vCPUs (AMD EPYC).", "Together these used 60 vCPU-minutes."]}}